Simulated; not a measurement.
{"formula": "Rb4Ge(P2S6)2", "space_group": "C2/c", "property": "band gap under pressure", "method": {"name": "r²SCAN+rVV10, from cells of slightly less and more volume with the shape and atoms relaxed, at 0 K", "program": "dft", "known_error": "In our tests of r²SCAN on nine mostly stiff crystals without moments, the gap's dE/d ln V was on average 1.0 eV from the measured one and its dE/dP 7 meV per GPa, though a soft crystal's error per GPa can be many times that."}, "notes": ["The remaining notes are on the crystal's structure and ground state.", "The gap in r²SCAN+rVV10 is typically 20 to 30% too narrow, by our tests."], "values": {"gap_slope_with_pressure_meV_per_GPa": -102, "gap_slope_with_log_volume_eV": 1.44, "least_direct_gap_slope_with_log_volume_eV": 1.59, "hydrostatic_bulk_modulus_GPa": 14.2}, "structure": {"cell": {"a": 12.175, "b": 7.989, "c": 23.532, "beta": 100.16}, "sites": [["Rb", "8f", 0.0913, 0.0756, 0.1874], ["Rb", "8f", 0.1873, 0.4783, 0.5479], ["Ge", "4e", 0, 0.5268, 0.25], ["P", "8f", 0.0913, 0.2959, 0.8726], ["P", "8f", 0.1483, 0.4357, 0.3843], ["S", "8f", 0.0442, 0.2997, 0.4204], ["S", "8f", 0.0693, 0.3414, 0.6809], ["S", "8f", 0.0705, 0.2141, 0.9484], ["S", "8f", 0.1425, 0.3686, 0.2936], ["S", "8f", 0.1843, 0.1656, 0.8267], ["S", "8f", 0.1938, 0.0624, 0.5779]], "relaxed_in": "r²SCAN+rVV10", "starting_structure": "a measured one from the Crystallography Open Database"}, "ground_state": {"method": "r²SCAN+rVV10", "program": "dft", "energy_above_hull_meV_per_atom": 0, "band_gap_eV": 2.44, "magnetic_order": "none"}, "notes_on_the_results": {"notes": ["With 2% less and more volume (steps of 0.02 in ln V), and the shape and atoms relaxed, the pressure changes by +0.30 and −0.26 GPa, which is a bulk modulus of 14.2 GPa. Each 1% of volume changes a by 0.40%, b by 0.41% and c by 0.22%, and the angles too.", "The r²SCAN+rVV10 gap changes by −29 meV when squeezed and by +29 meV when stretched, so dE/d ln V is 1.44 eV and dE/dP is −101.7 meV per GPa.", "The least direct gap changes by −32 meV when squeezed and by +31 meV when stretched, so its dE/d ln V is 1.59 eV and its dE/dP is −111.6 meV per GPa."]}, "run_times": {"this_property": ["r²SCAN+rVV10 relaxation in a fixed cell, 7 runs (42 atoms, 36 k-points): from 61 s (7 steps) to 3.5 min (8 steps) on 16 vCPUs, summing to 14 min.", "r²SCAN+rVV10 single point with band energies, 3 runs (42 atoms, bands at 17 k-points): from 15 s (9 k-points) to 38 s (12 k-points) on 16 vCPUs, summing to 72 s.", "Together these used 4.1 vCPU-hours."]}}